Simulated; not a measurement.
{"formula": "K2SrPaS4", "space_group": "P2/m", "property": "refractive index and optical absorption", "method": {"name": "r²SCAN+rVV10 by independent particles, moved to HSE06's gap, without excitons, local fields, phonons or spin–orbit coupling", "program": "dft", "known_error": "We have no test on magnets, and in our tests on 54 other crystals with direct gaps over 1.2 eV, it missed the refractive index measured below the gap by 3% on average."}, "notes": ["Spin–orbit coupling, which is left out, splits a partly filled f shell, and may change the gap and this spectrum markedly.", "The onsets share the error of HSE06's gap. We have no test on such magnets, and in our tests on four magnetic dioxides of actinides HSE06 missed the measured gap by 0.3 eV on average.", "Coordinates of k are in the reciprocal axes of the conventional cell.", "The remaining notes are on the crystal's structure and ground state.", "Few compounds of Pa have been made, so a missing competing phase is likelier than usual.", "A partly filled 5f shell has several states in r²SCAN, and a calculation can end in one that is up to 0.1 eV per atom above the lowest, with another gap and another ranking of the magnetic orders.", "r²SCAN puts the filled 5f levels of protactinium too high and the empty ones too low, so the real gap may be much wider than r²SCAN's.", "With spin–orbit coupling a gap in r²SCAN+rVV10 is usually too narrow, so it needn't be nearer the real one than the gap without.", "r²SCAN+rVV10 can choose the wrong magnetic order, or give one to a crystal that really has none."], "caution": "Some of these results are doubtful; see the notes after them.", "structure": {"cell": {"a": 7.312, "b": 4.207, "c": 7.636, "beta": 108.35}, "sites": [["K", "1a", 0, 0, 0], ["K", "1e", 0.5, 0.5, 0], ["Sr", "1f", 0, 0.5, 0.5], ["Pa", "1g", 0.5, 0, 0.5], ["S", "2m", 0.2621, 0, 0.7105], ["S", "2n", 0.2824, 0.5, 0.2925]], "relaxed_in": "r²SCAN+rVV10", "starting_structure": "a calculated one from the Alexandria database"}, "values": {"refractive_index_at_long_wavelengths": 2.04, "electronic_permittivity": 4.16, "refractive_index_at_589_nm": 2.17, "refractive_index_at_589_nm_by_polarisation": {"at 33° from c": 2.06, "along b": 2.17, "at 14° from a": 2.28}, "birefringence_at_long_wavelengths": 0.111, "birefringence_at_589_nm": 0.219, "abbe_number": null, "onset_of_direct_absorption_at_1_per_μm_eV": 2.16, "onset_above_band_gap_eV": 0.19, "onset_of_direct_absorption_at_10_per_μm_eV": 4.86, "direct_absorption_at_589_nm_per_μm": 0, "efficiency_of_an_ideal_solar_cell_0.5_μm_thick_by_direct_absorption_percent": 13.7}, "ground_state": {"method": "r²SCAN+rVV10", "program": "dft", "energy_above_hull_meV_per_atom": 9, "magnetic_order": "ferromagnetic", "kind_of_order_is_decided_in_this_method": false}, "notes_on_the_results": {"notes": ["Every transition is moved up by 1.40 eV, which makes the least direct gap 2.12 eV, as in HSE06. The band gap in HSE06 is 1.96 eV, and without phonons nothing is absorbed between the two.", "The transition across r²SCAN+rVV10's least direct gap, at a point near k = (0.49, 0.36, −0.48), is forbidden or nearly so: its Kane energy 2|p|²/m is under 0.01 eV. The first transition at that point whose mean Kane energy is 1 eV or more lies 3.00 eV higher.", "Some polarisation reaches 1 per μm at 2.12 eV, and at 2.88 eV all of them do, a spread of 0.76 eV. The first polarisation lies at 11° from a and the last at 24° from c, 37° apart. In between, the strongest absorption falls back to 1.7 per μm, at 2.36 eV.", "Up to 9 eV, the mean ε₂, smoothed by 0.1 eV, has peaks of 0.41 at 2.6 eV, 5.6 at 5.5 eV and 4.8 at 6.9 eV.", "The mean index rises by 0.0563 from 656 to 486 nm, for an Abbe number of 20.8, which doesn't count, since the crystal absorbs at or near those wavelengths.", "Sunlight (AM1.5G) offers 15.4 mA/cm² above the band gap of 1.96 eV, of which a film 500 nm thick on a mirror, with no reflection at its front, absorbs 9.0 by direct transitions. With only the radiative loss of a perfect absorber with that gap, a film's efficiency would be 13.7%. That is as uncertain as the absorption near the edge.", "The shift exceeds the gap that it corrects, so the strength of the absorption near the edge is uncertain. Where that absorption is strong, the index is uncertain too, even at long wavelengths. In a magnet one shift for all transitions is crude, and those within an ion's own shell, which colour many such crystals, are missing. With Pa, spin–orbit coupling could lower the edge by anything from almost nothing to about 1.2 eV, and no value from this spectrum is corrected for that. If p, d or f levels of Pa form a band edge, spin–orbit coupling mixes them, which can brighten a weak or forbidden transition, though not one that parity forbids, and can shrink the spread between polarisations. r²SCAN+rVV10 misplaces the f levels of Pa, so the transitions from or to them are unreliable.", "The remaining notes are on the crystal's structure and ground state.", "The ground state's moments on protactinium are the spins alone, without the orbital moments that spin–orbit coupling brings. The real moments on protactinium, and their order, may be quite different, or they may vanish.", "The magnetic order is undecided, since the lowest states are too close to rank with confidence.", "The magnetic order is in doubt, since the runs that ranked the orders may have filled the orbitals differently."]}, "run_times": {"this_property": ["HSE06 single point with band energies, 2 runs (8 atoms, 45 k-points, bands at 10 k-points, spin-polarised): 3.1 to 4.6 min each on 16 vCPUs (Intel Xeon).", "PBEsol+U single point, 3 runs (8 atoms, 12 k-points, spin-polarised): 8 to 32 s each on 4 vCPUs (Intel Xeon), summing to 55 s.", "PBEsol+U search for the lowest filling of the orbitals (8 atoms, 12 k-points, spin-polarised, light settings): 68 s on 4 vCPUs (Intel Xeon).", "r²SCAN+rVV10 single point with independent-particle optics, stopped by an error (8 atoms, 168 k-points, 58 empty bands, spin-polarised): 49 s on 16 vCPUs (Intel Xeon).", "r²SCAN+rVV10 single point with independent-particle optics, 2 runs (8 atoms, 168 k-points, spin-polarised): 68 s (1 k-point for the optics, 30 empty bands) and 3.3 min (58 empty bands, k·p interpolation between the k-points) on 16 vCPUs (Intel Xeon).", "Together these used 3.6 vCPU-hours."]}}